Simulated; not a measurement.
{"title": "Selective deposition: Ru(EtCp)₂ [bis(ethylcyclopentadienyl)ruthenium] on a layer of the inhibitor Si(nBu)(OH)₃ [butyltrihydroxysilane] on methylated amorphous SiO₂ (a model of SiOCH), with 2.8 Si–CH₃ and 1.4 OH per nm²", "layer": {"each_molecule_binds_by": "Si(nBu)(OH)₃ → SiC₄H₁₁O₃* + H*", "molecules_in_the_full_cell": 4, "molecules_per_nm2": 2.8, "note": "The layer is taken as given here, whether or not it would form and last at a process's temperature."}, "notation": "A star marks what is bound to the surface, and an inhibitor's group is written as its formula in square brackets.", "series": [{"series": "Selective deposition: Ru(EtCp)₂ [bis(ethylcyclopentadienyl)ruthenium] on a layer of Si(nBu)(OH)₃ [butyltrihydroxysilane] on each surface", "what_changes": "the surface"}, {"series": "Selective deposition: each precursor on a layer of Si(nBu)(OH)₃ [butyltrihydroxysilane] on methylated amorphous SiO₂ (a model of SiOCH), with 2.8 Si–CH₃ and 1.4 OH per nm²", "what_changes": "the precursor"}, {"series": "Selective deposition: Ru(EtCp)₂ [bis(ethylcyclopentadienyl)ruthenium] on a layer of each inhibitor on methylated amorphous SiO₂ (a model of SiOCH), with 2.8 Si–CH₃ and 1.4 OH per nm²", "what_changes": "the inhibitor"}], "method": {"slab": "The slab was cut from a glass that the learned potential PET-MAD-S 1.6 quenched from the melt, and that r²SCAN+rVV10 relaxed to zero stress. Its lower part is held, and the cut bonds there are capped with H or OH. That potential chose which silanols to condense, and CH₃ then took the place of four of the six OH that were left. One OH lies in the open, and the other is sheltered, on a Si that also bears a CH₃. r²SCAN+rVV10 relaxed that, and found none of a learned potential's annealed forms lower. Learned potentials proposed the layer's packing. For this record DFT relaxed all but the 34 held atoms of the slab's 189 (Si₃₃C₂₀H₆₈O₆₈), in a periodic cell of 12.05 by 12.04 Å at 91° (1.45 nm²) that is 35 Å high. Those atoms and that height are the full layer's.", "dft": "Plane-wave PAW DFT, with a cutoff of 540 eV (around which the plane waves fade out), the Γ point alone, Gaussian smearing of 0.01 eV and a dipole correction. Each gas is one molecule in a box, at the same cutoff. Structures were converged on r²SCAN+rVV10's own forces, to 0.05 eV/Å, or at worst 0.1, unless a doubt says otherwise, by our optimiser, in which a learned potential only chooses the next point. Each energy is then a single point with a search for lower electronic states, magnetic ones included. The values in HSE06-D3(BJ), optB88-vdW, rev-vdW-DF2 and ωB97M-V are such single points on r²SCAN+rVV10's structures, and not those methods' own minima or saddles.", "search": "The structures were proposed by the potential PET-MAD (PET-MAD-S 1.6, learned from r²SCAN without spin), with D3(BJ) added. For binding, the whole precursor was dropped on the layer from up to 26 starts, and the lowest were briefly annealed with the layer. A reaction's own start counts as bound too, unless the potential's way in to it has a hump that would hinder it. A lower start behind such a hump is noted, or listed as a reaction if it binds by over 1.8 eV. Each search's energies count from the lowest, in DFT, of a few forms of the layer alone, among them any lower one that it had itself made. These reactions were searched, unless a note says otherwise: the sort that is fastest on the clean face and up to two others, at the roomiest places that the layer leaves, and the likeliest of a few sorts of attack on the inhibitor. For each, the precursor was lowered into the layer from up to 26 starts, held with its bonds half made, and annealed. The lowest structures were climbed to saddles, or scanned along those bonds. Where the top was low, the precursor was also drawn back out by stages, to look for a higher point on its way in. DFT then converged the best path's top and its products, but didn't follow the path between them. A saddle has a negative curvature in DFT along the reacting bonds, and may have soft unstable motions besides. Where none was reached, the top is a structure that springs held, without the springs' energy, which can lie above or below the true saddle. Where the way in has a top too, the values are for the one whose free energy at 500 K is estimated to be higher, and each rate takes whichever is higher by its own method and temperature. One search or more was repeated with springs that keep the face's reacting atoms or the attacked inhibitor in place, as its first path had strayed. That can also bar a real path, such as one that pulls an atom out of the face. A second learned potential also annealed some of the best structures, and its structure is used where DFT found that clearly lower. Where that had lowered a saddle much, its products were also relaxed from there, and are given if they're clearly lower. A lower pose or path, or another reaction altogether, may exist.", "states": "All of these are r²SCAN+rVV10's, unless a key names another method. An atom's number is its place in the cell, and a bonded neighbour is any atom within about 1.3 times the sum of the covalent radii, which at a saddle can be a mere contact. Energies count from the surface before the step, with any arriving gas far away. A slab's gap and edges are those of the whole thin slab at its k-points, surface states and underside included, so they aren't the material's own. The dipole is the whole cell's, and is positive where its positive end is on top. The room above a site is the mean distance to the inhibitors' nearest heavy atom from points 1.5, 3 and 4.5 Å above it, each counted up to 6 Å. Positions are those of the precursor and the atoms that hold it, with the vacuum along +z.", "rates": "Rates are by transition-state theory, from each named method's energies on r²SCAN+rVV10's structures, with a value for each temperature. The spread is the range of the methods' logarithms. rev-vdW-DF2 and optB88-vdW are close kin, so their agreement shows little. Gases are ideal, with their translation, rigid rotation, symmetry number and spin. Calculated vibrations are r²SCAN+rVV10's harmonic ones, of the whole molecule and of the surface's light atoms that it engages. A small imaginary one counts as real, and any under 50 cm⁻¹ is raised to that. Estimated vibrations come from a rule of ours, which turns a gas's rigid motions into soft vibrations and is fitted to calculated ones, so their prefactors are only typical ones. On 919 calculated states, most of them outside that fit, it misses the free energy's thermal part by 12% on average (about 13-fold in a rate at 280 °C), and by far more with bulky ligands, so it's shifted to match a like calculated state where there is one. For a bulky precursor that is bonded or reacting on an insulator's layer, that shift instead comes from fits of ours to how tightly its structure is held, made on about 4,000 calculated states. With each face left out in turn, they miss those states' thermal part by 5% on average (about threefold in a rate at 250 °C). They're less sure in the most crowded states, and at a top that is no saddle. Every site is taken to cover 0.2 nm², to match the calculated one, to ignore its neighbours and to trap each molecule that strikes it while it's empty. Desorption follows from that by detailed balance. “At once” marks a constant over kT/h, about 10¹³ s⁻¹, where this theory fails and no spread is given. A reaction's rate is how fast an unreacted site is converted for good, if that were its only reaction. A product can fall back until its by-product leaves, or until a further step uses it up, which is assumed to take a second. Only the time that a site spends unreacted is counted, so a rate can exceed that step's. The rate includes the wait for a molecule, so it can't exceed the collisions, and methods that all reach that limit may still differ on the barrier. Tunnelling, other conformers and a weakly bound molecule's free gliding are left out, so the spread isn't the whole error. These are single steps on an ideal face, and not rates of growth."}, "known_errors": ["This method's transition states missed our check against measurements: r²SCAN+rVV10 put 18 of 19, mostly of small molecules on silicon and metals, lower against the gas than experiments do, and was off by 0.38 eV on average (76% of their mean size, or 3.7 decades in a rate at 250 °C), and rev-vdW-DF2 by 0.30 eV (59%). A second check judged r²SCAN+rVV10's mean errors by pass marks that we fixed beforehand. Its measurements are mostly of small molecules, and its desorptions mostly of weakly bound ones, near 200 K. The 55 free-energy barriers to desorption from metals were 22% off, mostly too high, which passes, but is no better than guessing one value for all (rev-vdW-DF2 was 30% off, mostly too low, and misses). Without Au and Ag r²SCAN+rVV10's error is 32%, which would miss. The 31 on bare oxides and graphite were 18% off, which passes (rev-vdW-DF2 was 29% off, and misses). The 20 prefactors of desorption were 1.5 decades off, mostly too high, which only just passes, but is no better than guessing one value for all. The 16 free-energy barriers to a first reaction on metals were 26% off, mostly too low, which misses (rev-vdW-DF2 was 26% off, mostly too low, and misses). The 14 free-energy barriers to a layer's decomposition on metals were 51% off, mostly too high, which misses, and is no better than guessing one value for all (rev-vdW-DF2 was 50% off, and misses). The worst was four times too high, in a perfect layer that left its fragments no free site, and 3 more layers gave no value. The 10 chances that a precursor reacts at a collision were 4.2 decades off, too high in 8, which misses, and is no better than guessing one value for all (rev-vdW-DF2 was 4.0 decades off, too high in 8, and misses). About half of those references are our estimates from the dose that saturates a face, whereas the calculation is for its best site. The 12 chances that H₂ or CH₄ reacts at a collision with a metal were 1.6 decades off, too high in 12, which passes (rev-vdW-DF2 was 1.0 decades off, too high in 10, and passes). The 43 full layers' densities were 27% off, which misses. On metals the outcome was right for 42 of 43 molecules that react on heating, and 18 of 27 that leave whole, which misses. Another 5 of its slowest cases hadn't ended. No rate was checked for a precursor of Mo, Ru or Hf, on a native oxide, or for any precursor on a layer.", "The layer is one packing in a small periodic cell, on an ideal slab, and a missing molecule repeats in every cell. A real layer has a range of gaps, and boundaries and dirt, and can spread aside to make room. A co-reactant can also change it, as by hydrolysing a silane's remaining ligands. So these numbers don't say whether a real film grows. No barrier in a layer has been checked against a measurement.", "Forty cases on layers were searched again, from another seed and with twice the effort. In r²SCAN+rVV10, 76 bound states moved by 0.06 eV on average (5% of the binding), and three were lower by 0.2 to 0.9 eV. 126 reactions' tops moved by 0.15 eV (13% of their mean distance from the gas's level): 12 were lower by 0.2 to 1.3 eV, and 14 higher by 0.2 to 1.0. So the fastest rate at 250 °C moved over a hundredfold on 17 of 75 faces. Both searches share their potentials and their rules for sites, and can miss the same path.", "Outside the rates, energies are electronic ones, extrapolated to no smearing, with no zero-point, thermal or entropy terms and no spin–orbit coupling. They hold for this slab and coverage, and the slab's size wasn't varied for this case.", "These are calculated steps on ideal slabs, and no forecast of whether or where a film grows, even where the methods agree. A rule that we built on such steps called 22 of 50 published cases of selective deposition rightly (44%), where always saying “no selectivity” gets 25.", "The SiOCH slab may not be in its lowest form. "], "doubts": ["This is one patch of 1.5 nm² of one glass, whose sites differ from each other and from other patches'. It has strained small rings, and hollows about 5 Å deep. Its methyls are all on top, where a real low-k film also has them inside, and often pores."], "on_the_full_layer": {"the_layer_alone": {"room_above_the_roomiest_site_Å": 4.0, "gap_eV": {"r²SCAN+rVV10": 5.32, "HSE06-D3(BJ)": 6.3}, "band_edges_from_the_vacuum_eV": {"r²SCAN+rVV10": {"highest_filled": -7.03, "lowest_empty": -1.71}, "HSE06-D3(BJ)": {"highest_filled": -7.74, "lowest_empty": -1.44}}, "dipole_e_Å": -0.39}, "binding": {"value": {"quantity": "adsorption energy of the whole precursor, which is negative where it binds", "eV": {"r²SCAN+rVV10": -0.79, "HSE06-D3(BJ)": -0.82, "optB88-vdW": -1.09, "rev-vdW-DF2": -0.77, "ωB97M-V": -0.91}, "agreement": "The slab's 5 methods with dispersion agree on the sign, and span 0.32 eV, or 41% of r²SCAN+rVV10's value."}, "held_by": "no bond or hydrogen bond, going by distances", "shortest_distances_Å": {"its H to an inhibitor's H": 2.25}, "height_of_its_Ru_above_the_undisturbed_layer's_highest_heavy_atom_Å": 0.4, "bader_charge_of_the_bound_molecule_e": 0.01}, "reactions": [{"sort": "exchange of its EtCp with the face's O–H", "equation": "O–H* + Ru(EtCp)₂ → O–Ru(EtCp)* + EtCpH"}, {"sort": "an attack at the inhibitor's own O–H", "equation": "[C₄H₁₀O₃Si]H* + Ru(EtCp)₂ → [C₄H₁₀O₃Si]Ru(EtCp)* + EtCpH", "outcome": "DFT converged a saddle, which in the learned potential leads from the whole precursor to the products. On the way in between the inhibitors, the potential found no hump that lay above both its own top of the reaction and a level 1.1 eV under the gas.", "values": [{"quantity": "energy of the saddle, from the layer and the gas apart", "eV": {"r²SCAN+rVV10": 1.61, "HSE06-D3(BJ)": 1.87, "optB88-vdW": 1.27, "rev-vdW-DF2": 1.67, "ωB97M-V": 1.83}, "agreement": "The slab's 5 methods with dispersion agree on the sign, and span 0.60 eV, or 37% of r²SCAN+rVV10's value."}, {"quantity": "barrier, from the bound precursor to the saddle", "eV": {"r²SCAN+rVV10": 2.41, "HSE06-D3(BJ)": 2.69, "optB88-vdW": 2.36, "rev-vdW-DF2": 2.43, "ωB97M-V": 2.74}, "agreement": "The slab's 5 methods with dispersion span 0.38 eV, or 16% of r²SCAN+rVV10's value."}, {"quantity": "reaction energy with all the products on the surface, from the layer and the gas apart", "eV": {"r²SCAN+rVV10": 0.58, "HSE06-D3(BJ)": 0.9, "optB88-vdW": 0.22, "rev-vdW-DF2": 0.66, "ωB97M-V": 0.72}, "agreement": "The slab's 5 methods with dispersion agree on the sign, and span 0.68 eV, or 117% of r²SCAN+rVV10's value."}, {"quantity": "reaction energy with its last product in the gas, from the layer and the gas apart", "eV": {"r²SCAN+rVV10": 2.14, "HSE06-D3(BJ)": 2.3, "optB88-vdW": 1.87, "rev-vdW-DF2": 2.19, "ωB97M-V": 2.1}, "agreement": "The slab's 5 methods with dispersion agree on the sign, and span 0.43 eV, or 20% of r²SCAN+rVV10's value."}], "states": [{"state": "the reaction's top", "energy_eV": 1.61, "lengths_Å": {"H165–C191": 1.35, "Ru190–O164": 2.15, "O164–H165": 1.24, "Ru190–C191": 3.02, "Ru190–C192": 3.01, "Ru190–C195": 2.46, "Ru190–C196": 2.19, "Ru190–C197": 2.5}, "height_of_its_Ru_above_the_undisturbed_layer's_highest_heavy_atom_Å": 0.0, "bonded_neighbours_Å": {"O164": "H165 1.24, Si150 1.62, Ru190 2.15", "H165": "O164 1.24, C191 1.35", "Ru190": "8 C at 2.10 to 2.50, O164 2.15", "C191": "H198 1.09, H165 1.35, C192 1.44, C197 1.46"}, "bader_charges_e": {"O164": -1.44, "H165": 0.43, "Ru190": 0.81, "C191": -0.18}, "gap_eV": {"r²SCAN+rVV10": 2.44, "HSE06-D3(BJ)": 3.49}, "dipole_e_Å": -0.14}, {"state": "the products on the surface", "energy_eV": 0.58, "lengths_Å": {"H165–C191": 1.09, "Ru190–O164": 2.12, "O164–H165": 2.32, "Ru190–C191": 2.75, "Ru190–C192": 2.28, "Ru190–C195": 2.15, "Ru190–C196": 2.15, "Ru190–C197": 2.23}, "height_of_its_Ru_above_the_undisturbed_layer's_highest_heavy_atom_Å": -0.3, "bonded_neighbours_Å": {"O164": "Si150 1.60, Ru190 2.12", "H165": "C191 1.09", "Ru190": "O164 2.12, 9 C at 2.15 to 2.28", "C191": "H165 1.09, H198 1.10, C197 1.51, C192 1.52"}, "bader_charges_e": {"O164": -1.48, "H165": 0.04, "Ru190": 0.91, "C191": 0.07}, "gap_eV": {"r²SCAN+rVV10": 2.87, "HSE06-D3(BJ)": 4.04}, "dipole_e_Å": 0.36}, {"state": "the surface without what leaves", "energy_eV": 2.14, "lengths_Å": {"Ru190–O164": 2.0}, "height_of_its_Ru_above_the_undisturbed_layer's_highest_heavy_atom_Å": -1.5, "bonded_neighbours_Å": {"O164": "Si150 1.59, Ru190 2.00", "Ru190": "O164 2.00, O186 2.26, C211 2.08, C208 2.08, C212 2.10, C207 2.11, C213 2.16"}, "bader_charges_e": {"O164": -1.49, "Ru190": 0.86}, "gap_eV": {"r²SCAN+rVV10": 2.21, "HSE06-D3(BJ)": 3.57}, "dipole_e_Å": -0.4}]}], "rates": {"celsius": [150, 250, 350], "gas_pressure_Pa": 10, "log10_collisions_with_a_site_per_second": [4.2, 4.1, 4.1], "the_whole_molecule": {"vibrations": "estimated", "entropy_of_adsorption_J_per_mol_K_at_250_C_and_1_bar": -198, "desorption": {"log10_prefactor_per_second_at_250_C": 18.2, "arrhenius_activation_energy_eV_at_250_C": {"r²SCAN+rVV10": 0.68, "rev-vdW-DF2": 0.65, "optB88-vdW": 0.98, "HSE06-D3(BJ)": 0.71, "ωB97M-V": 0.79}, "log10_rate_constant_per_second": {"r²SCAN+rVV10": [10.1, 11.7, 12.7], "rev-vdW-DF2": [10.5, 12.0, 13.0], "optB88-vdW": [6.6, 8.8, 10.3], "HSE06-D3(BJ)": [9.8, 11.4, 12.5], "ωB97M-V": [8.8, 10.6, 11.8], "spread": [3.9, 3.2, 2.7]}}, "log10_share_of_sites_taken_if_it_did_not_react": {"r²SCAN+rVV10": [-5.9, -7.6, -8.6], "rev-vdW-DF2": [-6.3, -7.8, -8.9], "optB88-vdW": [-2.4, -4.7, -6.2], "HSE06-D3(BJ)": [-5.6, -7.3, -8.4], "ωB97M-V": [-4.6, -6.5, -7.7], "spread": [3.9, 3.1, 2.7]}}, "reactions": [{"equation": "O–H* + Ru(EtCp)₂ → O–Ru(EtCp)* + EtCpH"}, {"equation": "[C₄H₁₀O₃Si]H* + Ru(EtCp)₂ → [C₄H₁₀O₃Si]Ru(EtCp)* + EtCpH, where the inhibitor's group is in square brackets", "vibrations": "estimated", "over_its_transition_state_from_the_bound_molecule": {"log10_prefactor_per_second_at_250_C": 13.1, "arrhenius_activation_energy_eV_at_250_C": {"r²SCAN+rVV10": 2.28, "rev-vdW-DF2": 2.3, "optB88-vdW": 2.23, "HSE06-D3(BJ)": 2.56, "ωB97M-V": 2.61}, "log10_rate_constant_per_second": {"r²SCAN+rVV10": [-14.0, -8.8, -5.3], "rev-vdW-DF2": [-14.3, -9.0, -5.5], "optB88-vdW": [-13.4, -8.4, -4.9], "HSE06-D3(BJ)": [-17.4, -11.6, -7.6], "ωB97M-V": [-17.9, -12.0, -8.0], "spread": [4.5, 3.6, 3.1]}}, "log10_reverse_rate_constant_per_second": {"r²SCAN+rVV10": [2.5, 4.6, 6.0], "rev-vdW-DF2": [3.0, 4.9, 6.3], "optB88-vdW": [2.4, 4.5, 5.9], "HSE06-D3(BJ)": [3.3, 5.2, 6.6], "ωB97M-V": [1.6, 3.9, 5.4], "spread": [1.7, 1.3, 1.2]}, "desorption_of_its_by_product": {"log10_prefactor_per_second_at_250_C": 18.8, "arrhenius_activation_energy_eV_at_250_C": {"r²SCAN+rVV10": 1.44, "rev-vdW-DF2": 1.4, "optB88-vdW": 1.52, "HSE06-D3(BJ)": 1.27, "ωB97M-V": 1.25}, "log10_rate_constant_per_second": {"r²SCAN+rVV10": [1.6, 4.9, 7.1], "rev-vdW-DF2": [2.1, 5.3, 7.5], "optB88-vdW": [0.7, 4.1, 6.5], "HSE06-D3(BJ)": [3.6, 6.5, 8.5], "ωB97M-V": [3.8, 6.7, 8.6], "spread": [3.1, 2.6, 2.1]}}, "log10_chance_that_a_colliding_molecule_reacts_before_it_leaves": {"r²SCAN+rVV10": [-25.1, -20.7, -18.0], "rev-vdW-DF2": [-25.6, -21.2, -18.5], "optB88-vdW": [-21.7, -17.7, -15.3], "HSE06-D3(BJ)": [-27.4, -23.0, -20.1], "ωB97M-V": [-26.7, -22.6, -19.8], "spread": [5.7, 5.3, 4.8]}, "log10_rate_per_site_per_second_if_it_were_the_only_reaction": {"r²SCAN+rVV10": [-20.9, -16.5, -13.9], "rev-vdW-DF2": [-21.5, -17.0, -14.4], "optB88-vdW": [-17.5, -13.6, -11.2], "HSE06-D3(BJ)": [-23.2, -18.9, -16.0], "ωB97M-V": [-22.5, -18.5, -15.7], "spread": [5.7, 5.3, 4.8]}}]}}, "on_the_layer_with_one_molecule_missing": {"the_layer_alone": {"room_above_the_roomiest_site_Å": 4.2, "gap_eV": {"r²SCAN+rVV10": 5.11, "HSE06-D3(BJ)": 6.06}, "band_edges_from_the_vacuum_eV": {"r²SCAN+rVV10": {"highest_filled": -7.2, "lowest_empty": -2.09}, "HSE06-D3(BJ)": {"highest_filled": -7.9, "lowest_empty": -1.84}}, "dipole_e_Å": -0.7}, "binding": {"value": {"quantity": "adsorption energy of the whole precursor, which is negative where it binds", "eV": {"r²SCAN+rVV10": -0.9, "HSE06-D3(BJ)": -0.96, "optB88-vdW": -1.19, "rev-vdW-DF2": -0.81, "ωB97M-V": -1.03}, "agreement": "The slab's 5 methods with dispersion agree on the sign, and span 0.38 eV, or 42% of r²SCAN+rVV10's value."}, "held_by": "no bond or hydrogen bond, going by distances", "shortest_distances_Å": {"its C to the face's H": 2.57}, "height_of_its_Ru_above_the_undisturbed_layer's_highest_heavy_atom_Å": -0.5, "bader_charge_of_the_bound_molecule_e": 0.02}, "reactions": [{"sort": "exchange of its EtCp with the face's O–H", "equation": "O–H* + Ru(EtCp)₂ → O–Ru(EtCp)* + EtCpH", "outcome": "DFT converged a saddle, which in the learned potential leads from the whole precursor to the products. On the way in between the inhibitors, the potential found no hump that lay above both its own top of the reaction and a level 1.1 eV under the gas.", "values": [{"quantity": "energy of the saddle, from the layer and the gas apart", "eV": {"r²SCAN+rVV10": 1.85, "HSE06-D3(BJ)": 2.09, "optB88-vdW": 1.57, "rev-vdW-DF2": 2.08, "ωB97M-V": 1.97}, "agreement": "The slab's 5 methods with dispersion agree on the sign, and span 0.52 eV, or 28% of r²SCAN+rVV10's value."}, {"quantity": "barrier, from the bound precursor to the saddle", "eV": {"r²SCAN+rVV10": 2.75, "HSE06-D3(BJ)": 3.05, "optB88-vdW": 2.76, "rev-vdW-DF2": 2.9, "ωB97M-V": 3.0}, "agreement": "The slab's 5 methods with dispersion span 0.30 eV, or 11% of r²SCAN+rVV10's value."}, {"quantity": "that top less the same reaction's on the clean face, each from its own reactants apart, in its own cell and at its own best site, which needn't be the same one", "eV": {"r²SCAN+rVV10": 0.67, "HSE06-D3(BJ)": 0.85, "optB88-vdW": 0.76, "rev-vdW-DF2": 0.88, "ωB97M-V": 0.53}, "agreement": "The slab's 5 methods with dispersion agree on the sign, and span 0.35 eV, or 52% of r²SCAN+rVV10's value."}, {"quantity": "reaction energy with all the products on the surface, from the layer and the gas apart", "eV": {"r²SCAN+rVV10": 0.98, "HSE06-D3(BJ)": 1.24, "optB88-vdW": 0.64, "rev-vdW-DF2": 1.21, "ωB97M-V": 1.01}, "agreement": "The slab's 5 methods with dispersion agree on the sign, and span 0.60 eV, or 61% of r²SCAN+rVV10's value."}, {"quantity": "reaction energy with its last product in the gas, from the layer and the gas apart", "eV": {"r²SCAN+rVV10": 2.06, "HSE06-D3(BJ)": 2.05, "optB88-vdW": 1.74, "rev-vdW-DF2": 2.07, "ωB97M-V": 1.99}, "agreement": "The slab's 5 methods with dispersion agree on the sign, and span 0.33 eV, or 16% of r²SCAN+rVV10's value."}], "states": [{"state": "the reaction's top", "energy_eV": 1.85, "lengths_Å": {"H107–C187": 1.46, "Ru170–O106": 2.21, "O106–H107": 1.21, "Ru170–C187": 3.12, "Ru170–C188": 3.65, "Ru170–C191": 3.31, "Ru170–C192": 2.47, "Ru170–C193": 2.35}, "height_of_its_Ru_above_the_undisturbed_layer's_highest_heavy_atom_Å": -3.2, "bonded_neighbours_Å": {"O106": "H107 1.21, Si71 1.62, Ru170 2.21", "H107": "O106 1.21", "Ru170": "C176 2.10, C171 2.11, C177 2.11, C172 2.11, C175 2.12, C193 2.35, C192 2.47, O106 2.21, O126 2.24", "C187": "H194 1.08, C188 1.44, C193 1.45"}, "bader_charges_e": {"O106": -1.45, "H107": 0.47, "Ru170": 0.87, "C187": -0.2}, "gap_eV": {"r²SCAN+rVV10": 3.0, "HSE06-D3(BJ)": 3.95}, "dipole_e_Å": -0.07}, {"state": "the products on the surface", "energy_eV": 0.98, "lengths_Å": {"H107–C187": 1.1, "Ru170–O106": 2.11, "O106–H107": 2.68, "Ru170–C187": 3.19, "Ru170–C188": 3.61, "Ru170–C191": 3.18, "Ru170–C192": 2.25, "Ru170–C193": 2.21}, "height_of_its_Ru_above_the_undisturbed_layer's_highest_heavy_atom_Å": -3.0, "bonded_neighbours_Å": {"O106": "Si71 1.57, Ru170 2.11", "H107": "C187 1.10", "Ru170": "O106 2.11, O126 2.24, C176 2.12, C177 2.14, C175 2.15, C172 2.17, C171 2.18, C193 2.21, C192 2.25", "C187": "H107 1.10, H194 1.10, C188 1.51, C193 1.51"}, "bader_charges_e": {"O106": -1.49, "H107": 0.05, "Ru170": 0.98, "C187": 0.02}, "gap_eV": {"r²SCAN+rVV10": 2.58, "HSE06-D3(BJ)": 3.75}, "dipole_e_Å": 0.29}, {"state": "the surface without what leaves", "energy_eV": 2.06, "lengths_Å": {"Ru170–O106": 2.05}, "height_of_its_Ru_above_the_undisturbed_layer's_highest_heavy_atom_Å": -3.4, "bonded_neighbours_Å": {"O106": "Si71 1.58, Ru170 2.05", "Ru170": "O106 2.05, O126 2.23, C175 2.08, C177 2.08, C176 2.09, C172 2.11, C171 2.14"}, "bader_charges_e": {"O106": -1.51, "Ru170": 0.85}, "gap_eV": {"r²SCAN+rVV10": 2.26, "HSE06-D3(BJ)": 3.64}, "dipole_e_Å": 0.44}]}, {"sort": "an attack at the inhibitor's own O–H", "equation": "[C₄H₁₀O₃Si]H* + Ru(EtCp)₂ → [C₄H₁₀O₃Si]Ru(EtCp)* + EtCpH", "outcome": "DFT converged a saddle. On the way in between the inhibitors, the potential found no hump that lay above both its own top of the reaction and a level 1.1 eV under the gas.", "doubts": ["Some of these results are doubtful; see the notes after them."], "values": [{"quantity": "energy of the saddle, from the layer and the gas apart", "eV": {"r²SCAN+rVV10": 0.89, "HSE06-D3(BJ)": 1.18, "optB88-vdW": 0.47, "rev-vdW-DF2": 1.02, "ωB97M-V": 1.04}, "agreement": "The slab's 5 methods with dispersion agree on the sign, and span 0.71 eV, or 80% of r²SCAN+rVV10's value."}, {"quantity": "barrier, from the bound precursor to the saddle", "eV": {"r²SCAN+rVV10": 1.79, "HSE06-D3(BJ)": 2.14, "optB88-vdW": 1.66, "rev-vdW-DF2": 1.83, "ωB97M-V": 2.07}, "agreement": "The slab's 5 methods with dispersion span 0.48 eV, or 27% of r²SCAN+rVV10's value."}, {"quantity": "reaction energy with all the products on the surface, from the layer and the gas apart", "eV": {"r²SCAN+rVV10": 0.06, "HSE06-D3(BJ)": 0.39, "optB88-vdW": -0.37, "rev-vdW-DF2": 0.18, "ωB97M-V": 0.15}, "agreement": "The slab's 5 methods with dispersion disagree on the sign, and span 0.76 eV, about a value near zero."}, {"quantity": "reaction energy with its last product in the gas, from the layer and the gas apart", "eV": {"r²SCAN+rVV10": 1.68, "HSE06-D3(BJ)": 1.77, "optB88-vdW": 1.44, "rev-vdW-DF2": 1.76, "ωB97M-V": 1.67}, "agreement": "The slab's 5 methods with dispersion agree on the sign, and span 0.33 eV, or 20% of r²SCAN+rVV10's value."}], "states": [{"state": "the reaction's top", "energy_eV": 0.89, "lengths_Å": {"H127–C171": 1.36, "Ru170–O126": 2.12, "O126–H127": 1.24, "Ru170–C171": 3.06, "Ru170–C172": 2.66, "Ru170–C175": 2.23, "Ru170–C176": 2.38, "Ru170–C177": 2.93}, "height_of_its_Ru_above_the_undisturbed_layer's_highest_heavy_atom_Å": -1.9, "bonded_neighbours_Å": {"O126": "H127 1.24, Si110 1.62, Ru170 2.12", "H127": "O126 1.24, C171 1.36", "Ru170": "C191 2.12, C192 2.13, C187 2.14, C193 2.14, C188 2.16, C175 2.23, C176 2.38, O126 2.12", "C171": "H178 1.09, H127 1.36, C177 1.43, C172 1.46"}, "bader_charges_e": {"O126": -1.44, "H127": 0.44, "Ru170": 0.75, "C171": -0.19}, "gap_eV": {"r²SCAN+rVV10": 2.39, "HSE06-D3(BJ)": 3.46}, "dipole_e_Å": -0.08}, {"state": "the products on the surface", "energy_eV": 0.06, "lengths_Å": {"H127–C171": 1.09, "Ru170–O126": 2.14, "O126–H127": 2.21, "Ru170–C171": 2.76, "Ru170–C172": 2.28, "Ru170–C175": 2.16, "Ru170–C176": 2.17, "Ru170–C177": 2.29}, "height_of_its_Ru_above_the_undisturbed_layer's_highest_heavy_atom_Å": -1.6, "bonded_neighbours_Å": {"O126": "Si110 1.59, Ru170 2.14", "H127": "C171 1.09", "Ru170": "O126 2.14, 9 C at 2.16 to 2.29", "C171": "H127 1.09, H178 1.10, C177 1.51, C172 1.52"}, "bader_charges_e": {"O126": -1.5, "H127": 0.05, "Ru170": 0.88, "C171": 0.06}, "gap_eV": {"r²SCAN+rVV10": 2.78, "HSE06-D3(BJ)": 3.93}, "dipole_e_Å": 0.1}, {"state": "the surface without what leaves", "energy_eV": 1.68, "lengths_Å": {"Ru170–O126": 2.04}, "height_of_its_Ru_above_the_undisturbed_layer's_highest_heavy_atom_Å": -2.8, "bonded_neighbours_Å": {"O126": "Si110 1.60, Ru170 2.04", "Ru170": "O126 2.04, O144 2.19, C192 2.06, C193 2.09, C191 2.10, C188 2.12, C187 2.15"}, "bader_charges_e": {"O126": -1.49, "Ru170": 0.84}, "gap_eV": {"r²SCAN+rVV10": 2.4, "HSE06-D3(BJ)": 3.74}, "dipole_e_Å": -0.31}], "positions_Å": {"the reaction's top": "Si110 10.32 0.24 17.37; O126 11.48 0.52 18.46; H127 11.40 0.73 19.68; Ru170 13.59 0.67 18.33; C171 11.96 0.96 20.90; C172 13.07 0.01 20.85; C173 12.98 -1.41 21.29; C174 14.24 -2.22 21.06; C175 14.23 0.70 20.47; C176 13.87 2.07 20.23; C177 12.53 2.23 20.57; H178 11.12 0.84 21.57; H179 12.73 -1.42 22.36; H180 12.13 -1.90 20.80; H181 14.53 -2.17 20.00; H182 14.10 -3.27 21.32; H183 15.08 -1.84 21.65; H184 15.24 0.31 20.53; H185 14.55 2.87 19.99; H186 11.97 3.16 20.51; C187 15.13 1.46 17.08; C188 15.59 0.23 17.63; C189 16.86 0.00 18.39; C190 17.44 1.24 19.03; C191 14.66 -0.78 17.22; C192 13.68 -0.19 16.38; C193 13.96 1.21 16.29; H194 15.60 2.43 17.21; H195 16.68 -0.78 19.14; H196 17.59 -0.44 17.69; H197 17.77 1.96 18.28; H198 18.32 1.00 19.63; H199 16.72 1.74 19.68; H200 14.73 -1.84 17.46; H201 12.85 -0.71 15.93; H202 13.41 1.95 15.72"}, "notes_on_the_results": {"doubts": ["Its saddle wasn't followed down to the reactants and the products."]}}], "rates": {"celsius": [150, 250, 350], "gas_pressure_Pa": 10, "log10_collisions_with_a_site_per_second": [4.2, 4.1, 4.1], "the_whole_molecule": {"vibrations": "estimated", "entropy_of_adsorption_J_per_mol_K_at_250_C_and_1_bar": -198, "desorption": {"log10_prefactor_per_second_at_250_C": 18.2, "arrhenius_activation_energy_eV_at_250_C": {"r²SCAN+rVV10": 0.79, "rev-vdW-DF2": 0.7, "optB88-vdW": 1.08, "HSE06-D3(BJ)": 0.85, "ωB97M-V": 0.92}, "log10_rate_constant_per_second": {"r²SCAN+rVV10": [8.8, 10.7, 11.9], "rev-vdW-DF2": [9.9, 11.5, 12.6], "optB88-vdW": [5.4, 7.9, 9.5], "HSE06-D3(BJ)": [8.1, 10.1, 11.4], "ωB97M-V": [7.3, 9.4, 10.8], "spread": [4.5, 3.6, 3.1]}}, "log10_share_of_sites_taken_if_it_did_not_react": {"r²SCAN+rVV10": [-4.7, -6.5, -7.8], "rev-vdW-DF2": [-5.7, -7.4, -8.5], "optB88-vdW": [-1.2, -3.7, -5.4], "HSE06-D3(BJ)": [-3.9, -5.9, -7.3], "ωB97M-V": [-3.1, -5.3, -6.7], "spread": [4.5, 3.7, 3.1]}}, "reactions": [{"equation": "O–H* + Ru(EtCp)₂ → O–Ru(EtCp)* + EtCpH", "vibrations": "estimated", "over_its_transition_state_from_the_bound_molecule": {"log10_prefactor_per_second_at_250_C": 11.7, "log10_rate_constant_per_second": {"r²SCAN+rVV10": [-19.7, -13.7, -9.6], "rev-vdW-DF2": [-21.4, -15.1, -10.8], "optB88-vdW": [-19.7, -13.7, -9.7], "HSE06-D3(BJ)": [-23.2, -16.6, -12.0], "ωB97M-V": [-22.6, -16.1, -11.6], "spread": [3.5, 2.9, 2.4]}}, "log10_rate_per_site_per_second_if_it_were_the_only_reaction": {"r²SCAN+rVV10": [-24.3, -20.2, -17.4], "rev-vdW-DF2": [-27.1, -22.5, -19.3], "optB88-vdW": [-21.0, -17.5, -15.1], "HSE06-D3(BJ)": [-27.2, -22.5, -19.3], "ωB97M-V": [-25.7, -21.4, -18.3], "spread": [6.2, 5.0, 4.2]}}, {"equation": "[C₄H₁₀O₃Si]H* + Ru(EtCp)₂ → [C₄H₁₀O₃Si]Ru(EtCp)* + EtCpH, where the inhibitor's group is in square brackets", "vibrations": "calculated and estimated", "over_its_transition_state_from_the_bound_molecule": {"log10_prefactor_per_second_at_250_C": 12.9, "arrhenius_activation_energy_eV_at_250_C": {"r²SCAN+rVV10": 1.66, "rev-vdW-DF2": 1.7, "optB88-vdW": 1.52, "HSE06-D3(BJ)": 2.01, "ωB97M-V": 1.94}, "log10_rate_constant_per_second": {"r²SCAN+rVV10": [-6.9, -3.1, -0.5], "rev-vdW-DF2": [-7.3, -3.5, -0.8], "optB88-vdW": [-5.3, -1.8, 0.6], "HSE06-D3(BJ)": [-11.0, -6.4, -3.3], "ωB97M-V": [-10.2, -5.8, -2.8], "spread": [5.7, 4.6, 3.9]}}, "log10_reverse_rate_constant_per_second": {"r²SCAN+rVV10": [5.5, 7.1, 8.2], "rev-vdW-DF2": [5.5, 7.1, 8.2], "optB88-vdW": [5.5, 7.1, 8.2], "HSE06-D3(BJ)": [6.1, 7.6, 8.6], "ωB97M-V": [4.9, 6.6, 7.8], "spread": [1.2, 1.0, 0.8]}, "desorption_of_its_by_product": {"log10_prefactor_per_second_at_250_C": 19.3, "arrhenius_activation_energy_eV_at_250_C": {"r²SCAN+rVV10": 1.49, "rev-vdW-DF2": 1.45, "optB88-vdW": 1.69, "HSE06-D3(BJ)": 1.25, "ωB97M-V": 1.39}, "log10_rate_constant_per_second": {"r²SCAN+rVV10": [1.5, 5.0, 7.3], "rev-vdW-DF2": [2.0, 5.3, 7.6], "optB88-vdW": [-0.8, 3.1, 5.7], "HSE06-D3(BJ)": [4.4, 7.3, 9.2], "ωB97M-V": [2.7, 5.9, 8.0], "spread": [5.2, 4.2, 3.5]}}, "log10_chance_that_a_colliding_molecule_reacts_before_it_leaves": {"r²SCAN+rVV10": [-19.7, -15.9, -13.4], "rev-vdW-DF2": [-20.7, -16.8, -14.2], "optB88-vdW": [-16.1, -13.7, -11.5], "HSE06-D3(BJ)": [-20.8, -17.0, -14.8], "ωB97M-V": [-19.7, -16.0, -13.8], "spread": [4.7, 3.3, 3.3]}, "log10_rate_per_site_per_second_if_it_were_the_only_reaction": {"r²SCAN+rVV10": [-15.5, -11.8, -9.3], "rev-vdW-DF2": [-16.6, -12.6, -10.1], "optB88-vdW": [-11.9, -9.5, -7.4], "HSE06-D3(BJ)": [-16.6, -12.9, -10.7], "ωB97M-V": [-15.5, -11.8, -9.7], "spread": [4.7, 3.4, 3.3]}}]}}, "run_times": ["annealing of the layer with the learned potential PET-MAD and D3(BJ), 2 runs (169 to 189 atoms): 1,040 to 1,174 s each on 16 vCPUs (AMD EPYC).", "search for the precursor's poses on the layer with the learned potential PET-MAD and D3(BJ), 2 runs (202 to 222 atoms): 817 to 1,201 s each on 16 vCPUs (AMD EPYC, Intel Xeon).", "search for the precursor's reaction in the layer with the learned potential PET-MAD and D3(BJ), 6 runs (202 to 222 atoms): 4,190 to 5,957 s each on 16 vCPUs (AMD EPYC, Intel Xeon).", "r²SCAN+rVV10 relaxation of a molecule in the DFT code, with the learned potential PET-MAD choosing the steps, 2 runs (33 atoms): 48 to 336 s each on 16 vCPUs (AMD EPYC).", "r²SCAN+rVV10 single point of a molecule in the DFT code, with a search for lower electronic states (33 atoms): 36 s on 16 vCPUs (AMD EPYC).", "r²SCAN+rVV10 relaxation, with the learned potential PET-MAD choosing the steps, 25 runs (169 to 222 atoms): 24 to 568 s each on 16 vCPUs (AMD EPYC, Intel Xeon).", "anneals by molecular dynamics, and relaxations with a learned potential, and not DFT, 6 runs (202 to 222 atoms): 141 to 250 s each on one shared H100.", "r²SCAN+rVV10 single point, with a search for lower electronic states, 17 runs (169 to 222 atoms): 87 to 677 s each on 16 vCPUs (AMD EPYC, Intel Xeon).", "r²SCAN+rVV10 search for a saddle in the DFT code, with the learned potential PET-MAD choosing the steps, 7 runs (202 to 222 atoms): 102 to 458 s each on 16 vCPUs (AMD EPYC, Intel Xeon).", "r²SCAN+rVV10 relaxation of a molecule in the DFT code, with the learned potential PET-MAD choosing the steps (17 atoms): 26 s on 8 vCPUs (AMD EPYC).", "r²SCAN+rVV10 single point of a molecule in the DFT code, with a search for lower electronic states (17 atoms): 52 s on 8 vCPUs (AMD EPYC).", "rev-vdW-DF2 single point, with a search for lower electronic states, 3 runs (169 to 202 atoms): 45 to 68 s each on 16 vCPUs (AMD EPYC).", "optB88-vdW single point, with a search for lower electronic states, 3 runs (169 to 202 atoms): 42 to 99 s each on 16 vCPUs (AMD EPYC).", "HSE06-D3(BJ) single point, with a search for lower electronic states, 3 runs (169 to 202 atoms): 233 to 569 s each on 16 vCPUs (AMD EPYC, Intel Xeon).", "ωB97M-V single point, with a search for lower electronic states, 3 runs (169 to 202 atoms): 584 to 1,204 s each on 16 vCPUs (AMD EPYC).", "rev-vdW-DF2 single point of a molecule in the DFT code, with a search for lower electronic states (33 atoms): 32 s on 16 vCPUs (AMD EPYC).", "optB88-vdW single point of a molecule in the DFT code, with a search for lower electronic states (33 atoms): 22 s on 16 vCPUs (AMD EPYC).", "HSE06-D3(BJ) single point of a molecule in the DFT code, with a search for lower electronic states (33 atoms): 10 s on one H200.", "ωB97M-V single point of a molecule in the DFT code, with a search for lower electronic states (33 atoms): 20 s on one H200.", "rev-vdW-DF2 single point of a molecule in the DFT code, with a search for lower electronic states (17 atoms): 24 s on 8 vCPUs (AMD EPYC).", "optB88-vdW single point of a molecule in the DFT code, with a search for lower electronic states (17 atoms): 18 s on 8 vCPUs (AMD EPYC).", "HSE06-D3(BJ) single point of a molecule in the DFT code, with a search for lower electronic states (17 atoms): 34 s on 8 vCPUs (AMD EPYC).", "ωB97M-V single point of a molecule in the DFT code, with a search for lower electronic states (17 atoms): 67 s on 8 vCPUs (AMD EPYC).", "rev-vdW-DF2 single points on 7 structures in the DFT code, with a search for lower electronic states, 2 runs (202 to 222 atoms): 425 to 1,338 s each on 16 vCPUs (AMD EPYC, Intel Xeon).", "optB88-vdW single points on 7 structures in the DFT code, with a search for lower electronic states, 2 runs (202 to 222 atoms): 376 to 1,122 s each on 16 vCPUs (AMD EPYC, Intel Xeon).", "HSE06-D3(BJ) single points on 7 structures in the DFT code, with a search for lower electronic states, 2 runs (202 to 222 atoms): 2,150 to 4,801 s each on 16 vCPUs (AMD EPYC, Intel Xeon).", "a run of the DFT code that needed more memory, 2 runs (185 to 222 atoms): 1,261 to 5,732 s each on 16 vCPUs (AMD EPYC, Intel Xeon).", "ωB97M-V single points on 7 structures in the DFT code, with a search for lower electronic states, 2 runs (202 to 222 atoms): 12,690 to 16,088 s each on 32 vCPUs (Intel Xeon).", "r²SCAN+rVV10 force constants by finite differences in the DFT code, 5 runs (33 to 202 atoms): 503 to 1,749 s each on 16 vCPUs (AMD EPYC, Intel Xeon)."]}